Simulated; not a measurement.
{"formula": "Ba2HfIrO6", "space_group": "R-3m", "property": "lattice thermal conductivity", "of": {"temperature_K": 300}, "method": {"name": "harmonic phonons by finite displacements in r²SCAN", "program": "The DFT code for the forces and phonopy 4.13 for the interpolation, with our own scripts for the force constants and sums"}, "notes": ["The electrons are smeared by 0.15 eV, which weakens any anomaly that comes from the Fermi surface.", "The k-points can move a metal's low modes far: in our tests a denser mesh raised one by half in one metal, and made a large imaginary one real in another.", "The spectrum is that of this magnetic state, and weak moments that the real metal lacks could hide an instability.", "r²SCAN can invent an imaginary mode in a magnetic metal: in our test it gave a stable ferromagnet (hcp Co) a large one, in two programs.", "Wavevectors q are in the reciprocal axes of the conventional cell.", "The values leave out spin–orbit coupling.", "The remaining notes are on the crystal's structure and ground state.", "Without a U, r²SCAN can turn an insulating oxide or halide with moments into a metal.", "The magnetic orders were compared without spin–orbit coupling, which is strong on Ir, and can change which is lowest.", "r²SCAN can give a metal moments that are too large, or that the real one lacks, and can choose the wrong order."], "caution": "Some of these results are doubtful; see the notes after them.", "structure": {"cell": {"a": 5.873, "c": 29.062}, "sites": [["Ba", "6c", 0, 0, 0.1329], ["Ba", "6c", 0, 0, 0.2838], ["Hf", "6c", 0, 0, 0.407], ["Ir", "3a", 0, 0, 0], ["Ir", "3b", 0, 0, 0.5], ["O", "18h", 0.1564, 0.8436, 0.4569], ["O", "18h", 0.1625, 0.8375, 0.0388]], "relaxed_in": "r²SCAN", "starting_structure": "a calculated one from the Alexandria database"}, "values": {"conductivity_W_per_m_K": null}, "ground_state": {"method": "r²SCAN", "program": "dft", "energy_above_hull_meV_per_atom": 69, "magnetic_order": "ferromagnetic"}, "notes_on_the_results": {"notes": ["No conductivity was calculated, since the Boltzmann equation needs every phonon to be real.", "Harmonic force constants are symmetric, but those from this crystal's frozen waves depart from that by up to 0.35 eV/Å², where under 0.01 is usual. So the waves' forces are unsound, perhaps because the electrons didn't keep one state as the atoms moved, and they don't show whether the crystal would distort. None of the spectrum's numbers counts as a value.", "The imaginary modes weren't calculated again with more k-points, although too few can make one where the bands are steep.", "There are imaginary modes at 4 of the 4 wavevectors that were calculated. The lowest calculated mode is 674i cm⁻¹ at q = (0, 1/2, 1). It has 96% of its kinetic energy on O. O moves furthest.", "The remaining notes are on the crystal's structure and ground state.", "The Ir ions lie on a symmetry axis and, by a rough count from the net moment, may have their d level partly filled. Uniform strains that split it led to no clearly lower state, but no run started from a Jahn–Teller distortion that alternates from ion to ion. So r²SCAN could have missed a gap that needs such a distortion, or an order of the orbitals or charges.", "Spin–orbit coupling takes the ground state's density of states at the Fermi level from 0.34 to 0.26 per eV per atom."], "on_the_method": {"known_error": "This calculation's forces are unsound, so the errors that the method had in our tests don't apply to it."}}, "run_times": {"this_property": ["r²SCAN single point, 65 runs (spin-polarised): from 22 s (20 atoms, 200 k-points) to 11 min (40 atoms, 100 k-points) on 16 vCPUs, summing to 4.6 h.", "phonopy, phonon spectrum and thermal properties from given force constants (20 atoms): 3 s on 4 vCPUs (AMD EPYC).", "phonopy, phonon density of states from given force constants (20 atoms): 2 s on 4 vCPUs (AMD EPYC).", "Together these used 74 vCPU-hours."]}}